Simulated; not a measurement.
{"formula": "RbEuMnO3", "space_group": "Cmcm", "property": "band gap", "method": {"name": "HSE06, without phonons or spin–orbit coupling", "program": "dft", "known_error": "In our tests on 44 magnetic insulators of 3d metals, HSE06 missed the measured gap, mostly an edge of absorption, by 0.7 eV on average, and was usually too wide."}, "notes": ["Whether the gap is direct is judged in the zone of the magnetic cell, which is twice as large as the crystal's primitive cell and folds its bands.", "HSE06 can hold up moments and open a false gap in a compound that is really a metal, as many with one d electron or a mixed valence are.", "HSE06 with spin–orbit coupling isn't set up here for magnets.", "Spin–orbit coupling, which is left out, splits a partly filled f shell, and may change this gap markedly.", "The remaining notes are on the crystal's structure and ground state.", "r²SCAN puts Eu's filled 4f levels too high, which narrows the gap of a compound of divalent Eu or closes it, and its volume can be 5% too small. It also binds trivalent Eu too weakly, by about 0.6 eV for each Eu atom beyond its usual error, in our test against measurement.", "r²SCAN+U can choose the wrong magnetic order, or give one to a crystal that really has none."], "caution": "The crystal's structure or ground state is in some doubt; see the notes after the results.", "structure": {"cell": {"a": 3.639, "b": 12.653, "c": 9.644}, "sites": [["Rb", "4c", 0, 0.2759, 0.25], ["Eu", "4a", 0, 0, 0], ["Mn", "4c", 0, 0.5488, 0.25], ["O", "4c", 0, 0.9665, 0.25], ["O", "8f", 0, 0.3931, 0.5634]], "relaxed_in": "r²SCAN+U (U = 1.7 eV on Mn)", "starting_structure": "a calculated one from the Open Quantum Materials Database"}, "values": {"band_gap_eV": 1.74, "gap_type": "direct", "least_direct_gap_eV": 1.74, "band_gap_with_spin_orbit_eV": null, "sizes_of_the_largest_moments_within_atomic_spheres_μB": {"Eu": 5.94, "Mn": 3.79}}, "ground_state": {"method": "r²SCAN+U", "program": "dft", "energy_above_hull_meV_per_atom": 95, "band_gap_eV": 0.28, "magnetic_order": "antiferromagnetic"}, "notes_on_the_results": {"notes": ["The remaining notes are on the crystal's structure and ground state.", "Its Eu has a moment of about 6 μB, which marks it as trivalent, or nearly so. The real trivalent ion has no moment in its ground state, since its orbital moment, which is left out here, cancels its spin. r²SCAN+U also puts its one empty majority-spin 4f level at or just above the Fermi level, which closes any real gap or makes it far too narrow.", "In its magnetic order, a distortion strains the crystal by up to 0.3% and shifts atoms by up to 0.02 Å, which is averaged out in the structure that is given."]}, "run_times": {"this_property": ["HSE06 single point with band energies, 2 runs (24 atoms, 20 k-points, spin-polarised): 2.4 min (bands at 5 k-points) and 2.5 min (bands at 6 k-points) on 16 vCPUs (Intel Xeon)."]}}